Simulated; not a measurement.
{"material": "amorphous SiO₂/largely crystalline HfO₂ with an oxide layer of 75% Ti and 25% Ta", "family": "dipole layers between amorphous silica and largely crystalline hafnia", "design": {"dopant": "Ti", "codopant": "Ta", "share": 25}, "added_cations_1e14_per_cm2": {"Ta": 1.81, "Ti": 5.44}, "method": "Learned potentials made this structure. NEP89 quenched the two films, and PET-MAD relaxed them, and then, with every mass set to 25 u, melted the middle of the stack at 5000 K, held it at 3200 K for 4.5 ps, cooled it to 1400 K in 9 ps and then to 100 K, and relaxed it. r²SCAN at 500 eV (PAW, Γ point, dipole correction) then relaxed it for up to 12 steps, towards 0.12 eV/Å. Atoms tagged 0 stayed where the potentials put them, and those tagged 2 moved as one body. The undoped stacks' and crystalline oxides' values were calculated beforehand in the DFT code, with the same PAW files. A threshold shift is the vacuum step of a blank, which is the same stack with a layer of HfO₂, less this stack's.", "check_against_measurements": "This method missed its check: for six elements, differences between mean shifts were 0.32 V off, where 0.25 was allowed and predicting no change gives 0.44. That supports a large change's direction, and not its size. The other quantities are unchecked. Measured with Ti alone, in other stacks: about +0.25 V for 1 nm of its oxide (Maeng et al., Applied Physics Letters 96, 082905, 2010).", "limits": "There is no silicon channel, gate metal or fixed charge, and the layer was put at the interface by hand. The potentials have no explicit long-range electrostatics. PET-MAD's energies favour large dipoles more than r²SCAN's do, so it probably exaggerates differences between layers. The slab's free faces can set its gap. The melt's height is fixed by an assumed volume for each oxide, which the added thickness mostly repeats.", "note": "This is one small glass. Its step scatters from glass to glass by 0.6 to 1.2 V, depending on the layer, so only the mean of many is a prediction. A state's shares are as the DFT code divides it among the atoms, and another division would give other shares.", "zero_of_the_shifts": "The blank only adds HfO₂ to HfO₂, which should shift nothing, yet its vacuum step lies 0.26 ± 0.05 V from that of the stack with no layer, for an unknown cause. So the zero of these shifts is unsure by about that much, and those from the blank were mostly more negative than the measured ones.", "threshold_shift_of_all_cells_V": {"mean": -0.002, "standard_error": 0.066, "cells": 128, "mean_from_the_stack_with_no_layer": 0.263}, "r2SCAN": {"vacuum_step_hafnia_less_silica_eV": -1.04, "slab_gap_eV": 2.548, "highest_filled_state_shares": {"O": 0.95, "Si": 0.0, "Hf": 0.05, "Ti": 0.0, "Ta": 0.0}, "lowest_empty_state_shares": {"O": 0.18, "Si": 0.0, "Hf": 0.02, "Ti": 0.8, "Ta": 0.01}, "threshold_shift_V": -0.6, "largest_force_left_eV_per_angstrom": 0.133, "dopants": {"Ta": {"effective_coordination_number": 4.66, "oxygen_bond_angstrom": 1.933, "share_of_its_oxygens_on_Si": 0.27, "share_of_its_oxygens_on_Hf": 0.73}, "Ti": {"effective_coordination_number": 4.13, "oxygen_bond_angstrom": 1.858, "share_of_its_oxygens_on_Si": 0.1, "share_of_its_oxygens_on_Hf": 0.7}}, "Si_O_Si_bridges": 42, "oxygens_on_one_Si": 12, "O_O_bonds": 0}, "HSE06_on_that_structure": {"vacuum_step_hafnia_less_silica_eV": -1.108, "slab_gap_eV": 3.815}, "structure_from_the_learned_potentials": {"cell_angstrom": [10.5, 10.5, 29.0], "elements": "O O Si O Si O Si O O O O Si O Si O O Si O O O O O O Si O O O O Si O O O Si Si Si O O Si O O Si O Si O O Si Si O O Si O Si Si O Si Si O O O O O O O O O O O Si O O Si Si O O Hf Hf O O O Hf Hf O O O O Hf Hf O Hf O Hf Hf O O O O O O O Hf Hf O O O O O O O O O Hf Hf O O O Hf Hf O O Hf O Hf O O O O Hf O Hf Hf O Hf Hf O O O O O Hf O Hf O O O O Ti O O O Ta O O O Ti O Ti O O O O O Ti O Ta O O O Ti Ti", "tags": "0000110011101101010100000011000010000101101100111010111101000110010010101112212211121221222121112122111121111221121212222122211122211222121212211111111111111111111111111", "positions_angstrom": [[2.664, 7.051, 7.4], [5.564, 3.476, 7.871], [6.219, 0.589, 6.901], [2.446, 10.055, 8.811], [4.42, 4.386, 11.599], [5.614, 0.464, 10.274], [6.163, 3.412, 6.37], [1.375, 8.033, 5.367], [8.104, 10.384, 10.146], [6.591, 6.759, 9.902], [9.447, 9.306, 12.077], [8.824, 4.387, 7.188], [5.327, 9.545, 15.673], [8.084, 2.524, 11.902], [7.292, 1.156, 8.013], [4.881, 6.497, 15.18], [5.41, 6.345, 5.877], [3.977, 7.128, 9.728], [6.736, 7.254, 5.568], [0.17, 10.48, 9.989], [0.376, 8.959, 7.618], [8.032, 5.595, 7.868], [9.531, 3.603, 8.429], [0.558, 3.048, 8.451], [3.46, 4.846, 8.449], [6.916, 9.828, 6.166], [9.767, 3.732, 14.919], [7.376, 2.399, 10.444], [0.179, 8.973, 6.02], [4.008, 6.889, 5.183], [3.392, 2.081, 8.471], [5.607, 4.732, 5.553], [6.487, 6.424, 14.941], [7.649, 8.38, 6.358], [3.836, 6.4, 8.326], [9.908, 4.815, 6.048], [5.872, 1.86, 5.904], [9.441, 0.034, 11.045], [5.21, 6.528, 7.476], [0.978, 8.08, 10.104], [1.394, 4.257, 10.976], [7.77, 8.082, 7.969], [5.259, 7.118, 10.732], [9.12, 6.987, 9.878], [9.162, 8.438, 5.721], [3.307, 0.58, 7.849], [7.853, 6.812, 8.922], [0.707, 3.974, 12.444], [10.123, 6.609, 12.259], [0.934, 4.253, 5.942], [4.78, 3.601, 12.927], [4.21, 3.451, 8.735], [7.047, 0.999, 9.66], [5.982, 10.448, 12.955], [0.983, 9.385, 9.094], [5.104, 10.172, 11.628], [0.987, 2.714, 5.321], [4.755, 3.524, 10.267], [1.383, 4.032, 7.472], [1.86, 5.415, 5.309], [4.829, 0.07, 7.597], [2.845, 4.659, 11.438], [1.168, 3.019, 9.955], [2.594, 0.757, 6.394], [7.766, 3.491, 6.389], [5.091, 5.866, 11.74], [0.278, 0.039, 5.513], [2.464, 6.873, 5.78], [5.248, 8.569, 11.395], [0.528, 1.597, 7.702], [0.011, 6.889, 10.643], [1.073, 1.298, 6.172], [1.282, 1.343, 14.178], [2.081, 5.232, 17.962], [6.232, 7.046, 18.187], [2.528, 8.754, 23.396], [1.058, 8.757, 22.003], [2.758, 0.186, 16.813], [9.029, 8.765, 21.796], [2.53, 1.752, 23.396], [9.174, 8.72, 19.68], [4.022, 1.436, 14.691], [10.32, 7.092, 20.034], [1.383, 0.005, 23.817], [2.158, 9.163, 18.915], [2.529, 5.25, 23.394], [10.446, 3.503, 22.281], [2.402, 3.827, 19.987], [7.783, 5.256, 23.38], [3.827, 7.003, 23.766], [5.192, 7.004, 22.291], [5.529, 1.864, 19.514], [3.826, 0.003, 23.771], [4.512, 2.005, 17.859], [1.52, 1.737, 18.865], [10.36, 6.376, 17.039], [9.029, 1.754, 21.798], [10.21, 10.423, 19.955], [1.061, 5.253, 21.998], [5.19, 0.004, 22.293], [3.753, 5.254, 19.656], [7.401, 2.401, 19.214], [5.018, 10.46, 20.106], [7.175, 7.196, 13.723], [3.775, 8.758, 21.81], [1.826, 5.702, 14.852], [10.334, 3.604, 20.123], [5.12, 3.676, 20.168], [7.4, 8.409, 18.979], [6.305, 8.755, 21.997], [5.193, 3.503, 22.29], [8.798, 5.258, 16.503], [6.514, 1.62, 15.624], [6.307, 1.752, 22.004], [7.25, 6.869, 16.354], [10.448, 7.004, 22.279], [3.931, 8.714, 19.715], [9.08, 7.008, 23.749], [6.636, 0.002, 23.815], [7.782, 8.756, 23.382], [9.033, 5.256, 21.796], [8.963, 8.277, 13.682], [1.382, 3.504, 23.817], [9.078, 0.007, 23.759], [3.779, 1.751, 21.81], [5.192, 6.985, 20.094], [0.819, 0.021, 18.182], [0.247, 8.453, 14.588], [7.784, 1.753, 23.386], [10.444, 0.007, 22.283], [3.827, 3.5, 23.766], [5.864, 3.126, 14.498], [8.466, 3.979, 19.516], [6.307, 5.256, 21.996], [6.638, 3.508, 23.812], [1.385, 7.002, 23.812], [2.678, 6.961, 19.868], [9.077, 3.506, 23.752], [1.215, 7.249, 18.514], [3.779, 5.25, 21.81], [3.422, 5.529, 16.176], [1.061, 1.755, 22.001], [6.638, 7.006, 23.81], [7.705, 5.436, 18.379], [4.663, 8.383, 17.849], [6.536, 0.049, 14.702], [4.698, 5.607, 17.864], [0.724, 5.505, 10.224], [1.761, 2.915, 16.584], [9.819, 4.86, 13.278], [10.3, 8.749, 17.966], [3.578, 0.158, 12.021], [7.211, 2.311, 13.214], [0.801, 7.042, 15.484], [9.482, 6.234, 14.697], [3.67, 9.171, 16.229], [8.125, 9.728, 14.704], [10.348, 0.982, 16.632], [2.322, 7.572, 16.616], [4.211, 3.734, 15.778], [8.544, 4.12, 12.155], [3.476, 2.014, 16.411], [2.963, 9.317, 14.498], [1.146, 3.512, 18.69], [6.992, 4.798, 15.034], [9.358, 1.49, 11.823], [9.658, 3.858, 17.784], [2.857, 0.396, 13.695], [0.384, 2.184, 15.48]]}, "structure_after_r2SCAN": {"cell_angstrom": [10.5, 10.5, 29.0], "elements": "O O Si O Si O Si O O O O Si O Si O O Si O O O O O O Si O O O O Si O O O Si Si Si O O Si O O Si O Si O O Si Si O O Si O Si Si O Si Si O O O O O O O O O O O Si O O Si Si O O Hf Hf O O O Hf Hf O O O O Hf Hf O Hf O Hf Hf O O O O O O O Hf Hf O O O O O O O O O Hf Hf O O O Hf Hf O O Hf O Hf O O O O Hf O Hf Hf O Hf Hf O O O O O Hf O Hf O O O O Ti O O O Ta O O O Ti O Ti O O O O O Ti O Ta O O O Ti Ti", "tags": "0000110011101101010100000011000010000101101100111010111101000110010010101112212211121221222121112122111121111221121212222122211122211222121212211111111111111111111111111", "positions_angstrom": [[2.664, 7.051, 7.4], [5.564, 3.476, 7.871], [6.219, 0.589, 6.901], [2.446, 10.055, 8.811], [4.513, 4.318, 11.614], [5.698, 0.377, 10.205], [6.163, 3.412, 6.37], [1.375, 8.033, 5.367], [8.19, 10.375, 10.144], [6.656, 6.769, 9.941], [9.712, 9.393, 12.007], [8.824, 4.387, 7.188], [5.875, 9.73, 15.508], [8.214, 2.51, 11.827], [7.292, 1.156, 8.013], [5.49, 6.568, 15.012], [5.41, 6.345, 5.877], [4.008, 7.153, 9.707], [6.736, 7.254, 5.568], [0.23, 10.535, 9.873], [0.376, 8.959, 7.618], [8.032, 5.595, 7.868], [9.531, 3.603, 8.429], [0.558, 3.048, 8.451], [3.46, 4.846, 8.449], [6.916, 9.828, 6.166], [10.114, 3.887, 14.924], [7.404, 2.36, 10.436], [0.179, 8.973, 6.02], [4.008, 6.889, 5.183], [3.392, 2.081, 8.471], [5.607, 4.732, 5.553], [7.079, 6.452, 14.792], [7.649, 8.38, 6.358], [3.836, 6.4, 8.326], [9.908, 4.815, 6.048], [5.872, 1.86, 5.904], [9.564, 0.091, 10.964], [5.21, 6.528, 7.476], [1.023, 8.103, 10.075], [1.445, 4.213, 11.037], [7.77, 8.082, 7.969], [5.281, 7.108, 10.718], [9.238, 6.884, 9.782], [9.162, 8.438, 5.721], [3.307, 0.58, 7.849], [7.891, 6.808, 8.92], [0.578, 4.069, 12.426], [10.193, 6.639, 12.178], [0.934, 4.253, 5.942], [5.191, 3.588, 12.847], [4.21, 3.451, 8.735], [7.111, 0.963, 9.643], [6.312, 10.363, 12.832], [1.006, 9.384, 9.059], [5.294, 10.141, 11.612], [0.987, 2.714, 5.321], [4.793, 3.519, 10.241], [1.383, 4.032, 7.472], [1.86, 5.415, 5.309], [4.829, 0.07, 7.597], [2.897, 4.319, 11.667], [1.159, 3.031, 9.962], [2.594, 0.757, 6.394], [7.766, 3.491, 6.389], [5.029, 5.857, 11.698], [0.278, 0.039, 5.513], [2.464, 6.873, 5.78], [5.26, 8.534, 11.423], [0.528, 1.597, 7.702], [0.118, 6.863, 10.576], [1.073, 1.298, 6.172], [1.716, 1.54, 14.155], [2.758, 5.384, 17.875], [6.919, 7.186, 18.081], [3.304, 8.957, 23.257], [1.834, 8.96, 21.863], [3.329, 0.362, 16.666], [9.804, 8.968, 21.656], [3.306, 1.955, 23.256], [9.885, 8.893, 19.55], [4.512, 1.6, 14.614], [11.058, 7.296, 19.915], [2.158, 0.208, 23.677], [2.884, 9.342, 18.752], [3.305, 5.453, 23.254], [11.222, 3.706, 22.141], [3.148, 3.964, 19.887], [8.559, 5.458, 23.241], [4.603, 7.206, 23.626], [5.968, 7.207, 22.151], [6.183, 2.037, 19.394], [4.602, 0.206, 23.632], [5.057, 2.182, 17.811], [2.257, 1.888, 18.737], [11.055, 6.507, 16.948], [9.805, 1.957, 21.659], [10.926, 10.602, 19.818], [1.837, 5.456, 21.858], [5.966, 0.207, 22.153], [4.465, 5.414, 19.546], [8.063, 2.48, 19.018], [5.75, 10.626, 19.968], [7.788, 7.161, 13.546], [4.551, 8.961, 21.671], [2.482, 5.814, 14.76], [11.051, 3.794, 20.005], [5.897, 3.885, 20.031], [8.139, 8.536, 18.802], [7.08, 8.958, 21.857], [5.969, 3.706, 22.15], [9.494, 5.401, 16.48], [6.955, 1.743, 15.593], [7.082, 1.955, 21.864], [7.84, 6.868, 16.208], [11.224, 7.207, 22.139], [4.644, 8.891, 19.578], [9.855, 7.21, 23.609], [7.412, 0.205, 23.675], [8.557, 8.958, 23.242], [9.808, 5.459, 21.656], [9.479, 8.381, 13.641], [2.158, 3.707, 23.677], [9.854, 0.21, 23.619], [4.554, 1.954, 21.67], [5.929, 7.169, 19.96], [1.492, 0.192, 18.058], [0.852, 8.516, 14.36], [8.56, 1.956, 23.247], [11.22, 0.21, 22.144], [4.602, 3.703, 23.626], [6.283, 3.208, 14.437], [9.152, 4.034, 19.377], [7.082, 5.458, 21.856], [7.413, 3.711, 23.672], [2.161, 7.204, 23.672], [3.41, 7.14, 19.729], [9.853, 3.709, 23.612], [1.927, 7.424, 18.394], [4.554, 5.453, 21.67], [4.043, 5.689, 16.093], [1.836, 1.958, 21.862], [7.414, 7.209, 23.67], [8.394, 5.552, 18.326], [5.37, 8.531, 17.714], [7.06, 0.261, 14.495], [5.376, 5.764, 17.739], [0.995, 5.55, 10.26], [2.32, 3.124, 16.486], [9.714, 4.981, 13.259], [11.004, 8.911, 17.832], [3.836, 0.276, 12.036], [7.515, 2.077, 13.212], [1.434, 7.137, 15.319], [10.04, 6.375, 14.676], [4.28, 9.314, 16.128], [8.59, 9.829, 14.625], [10.913, 1.177, 16.596], [2.982, 7.686, 16.49], [4.787, 3.87, 15.739], [8.492, 4.12, 12.095], [4.003, 2.166, 16.37], [3.476, 9.427, 14.453], [1.863, 3.665, 18.604], [7.598, 4.845, 14.717], [9.541, 1.571, 11.666], [10.338, 3.952, 17.691], [3.276, 0.543, 13.733], [0.866, 2.42, 15.457]]}, "run_times": ["melt and quench of 2 cells with the learned potential PET-MAD, 64 runs (169 atoms): 2,321 to 8,262 s each on 4 vCPUs (AMD EPYC, Intel Xeon).", "r²SCAN relaxation, 128 runs (169 atoms): 108 to 1,834 s each on 16 vCPUs (AMD EPYC, Intel Xeon).", "HSE06 single point, 4 runs (169 atoms): 456 to 996 s each on 16 vCPUs (AMD EPYC, Intel Xeon)."]}